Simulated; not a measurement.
{"formula": "Ba2LaAu", "space_group": "P4mm", "property": "Mössbauer parameters", "of": {"nucleus": "197Au"}, "method": {"name": "r²SCAN", "program": "dft", "known_error": "Those of linear gold(I) were 11 to 38% too small, and those of square-planar gold(III) up to 1.9 mm/s off, most of all where the measured one is near zero. These runs use the DFT code's usual PAW data, as the ground state did."}, "notes": ["The hyperfine field rests on the calculated magnetic order, leaves out its orbital and dipolar parts, which can be as large, and isn't given as a value. It has hardly been tested at this nucleus, and may be several times off.", "Spin–orbit coupling is left out, which can move the gradients at and beside Au. In our tests it moved some heavy elements' by next to nothing, and Bi's in Bi₂Se₃ by over half.", "The gradients are those of the magnetic state, whose order, uneven filling of the orbitals or slight distortion can give a site a gradient or an asymmetry that the structure's symmetry forbids.", "The line was fitted to shifts from −1.47 to +2.45 mm/s, so one outside that range may be further off.", "The remaining notes are on the crystal's structure and ground state.", "r²SCAN can give a metal moments that are too large, or that the real one lacks, and can choose the wrong order."], "caution": "The crystal's structure or ground state is in some doubt; see the notes after the results.", "values": {"sites": {"Au": {"isomer_shift_mm_per_s": null, "quadrupole_splitting_mm_per_s": -0.81, "Vzz_1e21_V_per_m2": -7.63, "asymmetry": 0, "Vzz_axis": "along c", "contact_hyperfine_field_T": null}}}, "structure": {"cell": {"a": 3.984, "c": 10.864}, "sites": [["Ba", "1a", 0, 0, 0], ["Ba", "1b", 0.5, 0.5, 0.358], ["La", "1a", 0, 0, 0.6721], ["Au", "1b", 0.5, 0.5, 0.7963]], "relaxed_in": "r²SCAN", "starting_structure": "a calculated one from the Alexandria database"}, "ground_state": {"method": "r²SCAN", "program": "dft", "energy_above_hull_meV_per_atom": null, "magnetic_order": "ferromagnetic", "kind_of_order_is_decided_in_this_method": false}, "notes_on_the_results": {"notes": ["The parameters are for atoms at rest. Velocities are for the γ ray of 77.3 keV. The splitting has the sign of eQVzz, for the ground level's tabulated quadrupole moment Q of +547 mb (Stone, IAEA, INDC(NDS)-0833, 2021).", "At Au the isomer shift comes out as +7.03 mm/s.", "At Au the calculation gives a contact hyperfine field of +12.8 T, counted as positive along the crystal's net spin moment.", "The isomer shift is against a source in Pt, from the density at the nucleus by a straight line that is fitted to the measured shifts of 12 sites. It misses those by nearly a fifth of their range, so the shift isn't given as a value.", "The remaining notes are on the crystal's structure and ground state.", "The magnetic order is undecided, since no order with opposed spins was tried.", "We don't give the energy above the hull, which is in doubt."]}, "run_times": {"this_property": ["r²SCAN single point with electric field gradients (4 atoms, 5,600 k-points, spin-polarised): 2.6 min on 16 vCPUs (Intel Xeon).", "r²SCAN single point with electric field gradients on a coarser k-mesh as a check (4 atoms, 2,250 k-points, spin-polarised): 5.5 min on 4 vCPUs (Intel Xeon).", "Together these used 63 vCPU-minutes."]}}